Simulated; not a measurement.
{"series": "SiH3Cl* → SiH3* + Cl* on TaSi₂(10-12)", "what_changes": "the layer that covers the face", "about": "These values are gathered from the members' own records, and the series may have further members that aren't given here. A pair of members is compared in the methods that have both. The methods disagree on it if two put it in opposite orders, each by more than any stated margin, and it's otherwise too close to tell if one is within that margin. Signs are counted likewise. A percentage is null where the mean size is within the margin. Agreement between methods doesn't show that they're right.", "quantities": [{"quantity": "the top above the free molecule, in eV", "methods_and_checks": ["Plane-wave PAW DFT. rev-vdW-DF2 made the structures and vibrations, from starts that learned potentials proposed, and r²SCAN+rVV10, optB88-vdW and RPBE are single points on those structures. optB88-vdW is close kin to rev-vdW-DF2, so their agreement shows little. RPBE has no dispersion, so it binds large fragments too weakly, to the slab and to each other. A star marks what is adsorbed. Energies are electronic, with no zero-point energy unless they say so. PET-MAD ran with D3 dispersion. A covered cell keeps its whole layer, and no barrier to getting through that is counted. Against 15 barriers of small molecules on Ru, Rh, Ir and NiAl, derived from measurements (three are those of functionals that match molecular beams, one of them RPBE), the mean absolute error was 0.41 eV (46% of the mean size) in rev-vdW-DF2, 0.50 (55%) in r²SCAN+rVV10, 0.35 (39%) in optB88-vdW and 0.16 (18%) in RPBE. On average rev-vdW-DF2 put the 7 from the gas 0.56 eV (77%) too low, the 5 splittings on the surface 0.29 eV (31%) too low and the 3 recombinations 0.28 eV (22%) too high. In rev-vdW-DF2, 29 differences between them of over 0.2 eV (0.87 on average) were 58% off, and 86% had the right sign. So rev-vdW-DF2 missed our pass mark (0.2 eV and 25%, with differences under 50% off and 85% right in sign). RPBE met it. Trends between faces are barely tested. No measured case had a halogen, a precursor or a large ligand, or was on Mo or a silicide. That check is of clean faces. Among spectators only two values were checked, water's binding among O on Ru and CO's barrier to burning among O on Rh (with 0.44 of a layer, against the measured 0.5), and the mean absolute error was 0.18 eV (20% of the mean size) in rev-vdW-DF2, 0.33 (37%) in r²SCAN+rVV10, 0.18 (21%) in optB88-vdW and 0.27 (30%) in RPBE. These are too few for a pass."], "members": [{"member": "none", "rev-vdW-DF2": -0.71, "r²SCAN+rVV10": -0.76, "optB88-vdW": -0.5, "RPBE": 0.08}, {"member": "N(CH3)2*, 6 in the cell, or 3.9 a nm²", "note": "Its own record lists doubts. ", "rev-vdW-DF2": 0.64, "r²SCAN+rVV10": 0.64, "optB88-vdW": 0.69, "RPBE": 2.21}, {"member": "I*, 10 in the cell, or 6.5 a nm²", "note": "Its own record lists doubts.", "r²SCAN+rVV10": 1.56, "optB88-vdW": 1.57, "RPBE": 2.9}, {"member": "Br*, 12 in the cell, or 7.9 a nm²", "note": "Its own record lists doubts. ", "rev-vdW-DF2": 1.53, "r²SCAN+rVV10": 1.76, "optB88-vdW": 1.76, "RPBE": 2.92}, {"member": "CH3*, 12 in the cell, or 7.9 a nm²", "note": "Its own record lists doubts. ", "r²SCAN+rVV10": 0.65, "optB88-vdW": 0.68, "RPBE": 1.94}, {"member": "CH3O*, 12 in the cell, or 7.9 a nm²", "note": "On the lowest proposed path DFT found no saddle, and its products relaxed straight back to the reactants. The path may rise further, so the barrier is a lower bound for it. Its own record lists doubts. ", "r²SCAN+rVV10": -0.29, "optB88-vdW": 0.03, "RPBE": 1.32}, {"member": "Cl*, 14 in the cell, or 9.2 a nm²", "note": "Its own record lists doubts. ", "r²SCAN+rVV10": 2.73, "optB88-vdW": 2.6, "RPBE": 4.17}, {"member": "Si*, 18 in the cell, or 11.8 a nm²", "note": "Its own record lists doubts.", "rev-vdW-DF2": -0.02, "r²SCAN+rVV10": 0.0, "optB88-vdW": 0.0, "RPBE": 0.8}]}]}